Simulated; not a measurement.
{"formula": "Sr3WO6", "space_group": "R-3", "property": "doping limits", "method": {"name": "r²SCAN supercells of the charged native defects, at one k-point, corrected for their size, and set against HSE06's band edges", "program": "VASP 6.6.1, with our DFT code for the band edges and the permittivity, and pydefect 0.10.1 for the correction", "known_error": "Where two crystals' limits differed by 0.75 eV or more, the one with the lower value had reached the higher measured carrier density in 26 of 26 p-type pairs, mostly against three oxides, and 36 of 47 n-type ones, and in wide gaps the limits can be too hopeful by 0.7 eV or more."}, "notes": ["The limits are from vacancies of Sr, W and O; the vacancy of a whole WO₆ ion; interstitial Sr, W and O; the antisites O on Sr, O on W, Sr on O, W on O, W on Sr and Sr on W. Net charges are in brackets, with any spin. With its electrons paired, each is taken at its usual charges, or, if it has none, at growing charges of both signs, up to one that is too great for it, and beyond 4 only as far as its ions' full charges lead. Unpaired electrons are tried where one of those states has a level for them. A listed state needn't be the defect's stable one anywhere in the gap, and at a high charge may include carriers that the host traps beside it. No molecular ion was calculated as an interstitial. The supercell has 60 atoms, and its images lie 9.8 Å apart. There, at one mean-value k-point, away from Γ, VASP relaxed 104 defect structures with PBEsol, and then, with r²SCAN, each defect's best at each charge that it held. A relaxation stops, often at its first step in the second functional, once it is predicted to gain under 4 meV more in the first or 8 meV in the second, and that gain is counted. One that runs out of steps may have up to 50 meV left. The size correction (after Kumagai and Oba) uses a static permittivity of 11.9 to 13.5 by axis.", "A limit is the Fermi level at which the first of these native defects costs nothing, and says nothing of whether a dopant dissolves or is shallow.", "The remaining notes are on the crystal's structure and ground state.", "In a wide-gap oxide of Ti, V, Nb, Ta, Mo or W, the gap in r²SCAN is typically 0 to 15% below the measured edge of absorption, by our tests."], "caution": "Some of these results are doubtful; see the notes after them.", "structure": {"cell": {"a": 9.828, "c": 11.479}, "sites": [["Sr", "18f", 0.0403, 0.2696, 0.2061], ["W", "3a", 0, 0, 0], ["W", "3b", 0, 0, 0.5], ["O", "18f", 0.0256, 0.1707, 0.9013], ["O", "18f", 0.0259, 0.1764, 0.4071]], "relaxed_in": "r²SCAN", "starting_structure": "a calculated one from the Alexandria database"}, "values": {"host_band_gap_eV": 4.73, "p_type_limit_above_valence_band_eV": 1.12, "n_type_limit_below_conduction_band_eV": 0.08, "growth_for_these_limits": "the best for each doping", "are_only_lower_bounds": true}, "ground_state": {"method": "r²SCAN", "program": "our DFT code", "energy_above_hull_meV_per_atom": 22, "magnetic_order": "none"}, "notes_on_the_results": {"notes": ["Aligned by the mean electrostatic potential, HSE06's valence-band top lies 0.72 eV below r²SCAN's, and its conduction-band bottom 0.42 eV above r²SCAN's, whose gap is 3.59 eV with the supercell's settings. These values leave out spin–orbit coupling, which narrows the ground state's gap by 0.06 eV. HSE06 can make a gap this wide too narrow, and both limits too hopeful. In our tests the limits were up to 0.7 eV too hopeful in main-group oxides and nitrides, and the gaps fell shortest in salts, while those of titanates and a tantalate were about right. The chemical potentials are bounded by the crystal's competing phases, calculated in our DFT code with r²SCAN at 0 K, and by O₂ at 1000 K and 1 bar, with free energies from CODATA and the NIST-JANAF tables. Any lower form of its own formula is ignored.", "p-type limit: 1.12 eV, counted from the valence-band top into the gap. With the Fermi level there, the O vacancy (2+) costs nothing. This is in the growth that favours p-type doping most, with chemical potentials, counted from the elements at 0 K, of −4.85 eV for Sr, −8.56 eV for W and −1.10 eV for O, in equilibrium with O₂ gas at 1000 K and 1 bar and solid SrO from the Materials Project.", "In that growth, with the Fermi level at the valence-band top, the formation energies, in the order in which the donors would pin it, are −2.24 eV for the O vacancy (2+), −3.93 eV for W on Sr (4+), −3.58 eV for interstitial W (6+), −1.12 eV for interstitial Sr (2+), −2.07 eV for Sr on O (4+), −3.19 eV for W on O (8+), −2.63 eV for W on O (7+, spin 1/2), −1.69 eV for interstitial W (5+, spin 1/2), −1.66 eV for the WO₆ vacancy (6+), −0.63 eV for W on Sr (3+, spin 1/2), −0.37 eV for the WO₆ vacancy (5+, spin 1/2), −0.08 eV for W on O (6+), 0.52 eV for Sr on O (3+, spin 1/2), 2.21 eV for W on O (5+, spin 1/2), 2.92 eV for O on Sr (3+, spin 1/2), 3.91 eV for O on Sr (4+), 1.11 eV for the O vacancy (+, spin 1/2), 4.88 eV for W on O (4+), 3.05 eV for O on Sr (2+), 5.22 eV for O on W (3+, spin 1/2), 3.82 eV for Sr on O (2+), 7.72 eV for W on O (3+, spin 1/2), 5.59 eV for O on W (2+), 3.35 eV for O on Sr (+, spin 1/2), 11.25 eV for W on O (2+), 6.52 eV for O on W (+, spin 1/2) and 7.79 eV for Sr on O (+, spin 1/2). Where a defect costs more at a greater charge, by these energies it never takes that charge with the Fermi level in the gap. Around the O vacancy (2+), its nearest W (at first 1.94 Å away) moves about 0.35 Å outwards.", "n-type limit: 0.08 eV, counted from the conduction-band bottom into the gap. With the Fermi level there, the Sr vacancy (2−) costs nothing. By HSE06's edges that is too near the edge to tell whether n-type doping is hindered. This is in the growth that favours n-type doping most, with chemical potentials, counted from the elements at 0 K, of −2.00 eV for Sr, 0.00 eV for W and −3.95 eV for O, in equilibrium with elemental W and solid SrO from the Materials Project.", "In that growth, with the Fermi level at the conduction-band bottom, the formation energies, in the order in which the acceptors would pin it, are −0.17 eV for the Sr vacancy (2−), 0.10 eV for Sr on W (4−), 0.42 eV for interstitial O (2−), 1.46 eV for O on Sr (4−), 2.34 eV for Sr on W (3−, spin 1/2), 2.74 eV for O on Sr (3−, spin 1/2), 5.49 eV for the W vacancy (6−), 9.92 eV for O on W (8−), 9.39 eV for O on W (7−, spin 1/2), 6.89 eV for the W vacancy (5−, spin 1/2), 10.16 eV for O on W (5−, spin 1/2), 4.37 eV for O on Sr (2−), 10.43 eV for O on W (4−), 2.61 eV for interstitial O (−, spin 1/2), 7.47 eV for W on O (2−), 12.73 eV for O on W (3−, spin 1/2), 4.47 eV for W on O (−, spin 1/2), 7.13 eV for O on Sr (−, spin 1/2), 15.31 eV for O on W (2−, spin 1) and 17.66 eV for O on W (−, spin 3/2). Where a defect costs more at a greater charge, by these energies it never takes that charge with the Fermi level in the gap. For O on W (6−), a lower form of O on W (8−) and a lower form of O on W (5−, spin 1/2) there is only a rough estimate from PBEsol, by which each would pin the Fermi level later. Around the Sr vacancy (2−), its 6 nearest O (at first 2.46 to 2.59 Å away) move by 0.1 to 0.4 Å outwards.", "O on W (4+) is left out, since it doesn't hold that charge here, and takes electrons from the valence band or from distant atoms. Sr on O (2−), Sr on O (−), W on O (4−) and W on O (3−) are left out, since each doesn't hold that charge here, and gives electrons to the conduction band or to distant atoms. Whether a defect holds a charge was tested only in PBEsol or r²SCAN, so a state that is left out might be held with the Fermi level between r²SCAN's band edge and HSE06's. The n-type limit lies beyond r²SCAN's own band edge, so such a state could pin the Fermi level sooner. A hole or an electron in a wide orbital that is made of a band's own states is taken to move with that band's edge from r²SCAN to HSE06. The formation energies above include that change, which is 1.44 eV for O on Sr (4+) and 0.42 eV for W on O (−, spin 1/2).", "A self-trapped electron in the perfect crystal, which isn't counted here, costs nothing with the Fermi level 0.57 eV below the conduction-band bottom, so by this method it pins the Fermi level there first.", "The remaining notes are on the crystal's structure and ground state.", "The crystal lies 22 meV per atom above another structure of this formula, one from the Materials Project in space group P1."]}, "run_times": {"this_property": ["Our DFT code, r²SCAN single point (20 atoms, 32 k-points): 9 s on 4 vCPUs (Intel Xeon).", "Our DFT code, HSE06 single point with band energies (20 atoms, 3×3×3 k-mesh, bands at 1 k-point): 35 s on 16 vCPUs (AMD EPYC).", "Our DFT code, r²SCAN single point with band energies (20 atoms, 54 k-points, bands at 4 k-points): 16 s on 4 vCPUs (Intel Xeon).", "Our DFT code, r²SCAN DFPT Γ-point phonons, permittivity and Born charges with their ground state (20 atoms, 32 k-points, further k-points of its own for the field's response): 34 s on 16 vCPUs (AMD EPYC).", "pydefect, finite-size charge corrections, 156 runs: 2 to 3 s each on 4 vCPUs, summing to 5.3 min.", "Its runs, timed or not, include those on the perfect crystal, and any on an element, but not those behind its hull of competing phases."]}}